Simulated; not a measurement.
{"material": "amorphous Al₈₂Zr₁₈ oxide", "nominal_atomic_percent": {"Al": 31.66, "O": 61.39, "Zr": 6.95}, "how_its_cells_were_made": "The learned potential PET-MAD-S 1.6 cooled 6 melts of about 101 atoms (starting temperature 3000 to 3400 K) at 66 to 75 K/ps, with its pressure corrected to DFT's, to 45% of their starting temperature, and then to 300 K in a few ps. VASP, in r²SCAN+rVV10 without spin, then relaxed each glass's atoms and volume at 0 K. Springs kept the hot anions from pairing. So fast a quench leaves more disorder than a real glass has, and the composition may really crystallise or unmix.", "cell": "Number 3 of 6. One cell's values scatter about the glass's.", "atoms_in_the_cell": {"Al": 32, "O": 62, "Zr": 7}, "structure": {"method": "A learned potential's quench, last relaxed in r²SCAN+rVV10 by our DFT code.", "cubic_cell_side_angstrom": 10.259, "positions_angstrom": {"Al": [[5.57, 6.82, 8.02], [1.95, 9.65, 5.27], [0.74, 5.96, 5.61], [0.34, 3.45, 6.67], [3.5, 0.72, 2.7], [0.34, 3.4, 3.53], [9.65, 1.64, 10.17], [6.18, 1.38, 3.29], [7.92, 4.2, 3.68], [8.1, 5.36, 6.66], [4.95, 3.8, 3.29], [5.22, 1.47, 0.28], [6.88, 6.98, 4.26], [5.78, 4.1, 8.44], [9.93, 7.34, 8.43], [5.77, 2.18, 6.23], [7.14, 3.45, 0.85], [8.32, 10.0, 1.93], [1.3, 5.37, 9.27], [8.42, 2.6, 8.11], [3.9, 6.61, 5.26], [2.75, 5.62, 3.1], [0.71, 0.29, 2.49], [9.13, 8.26, 5.72], [4.46, 9.08, 10.04], [9.42, 7.44, 2.97], [2.86, 8.49, 7.76], [3.84, 6.2, 0.01], [3.07, 4.6, 7.39], [1.43, 7.65, 1.25], [2.27, 0.44, 0.18], [9.56, 5.11, 0.82]], "O": [[8.59, 9.54, 6.93], [7.65, 0.43, 3.4], [0.29, 4.28, 5.12], [9.12, 4.13, 7.41], [5.26, 7.51, 4.62], [1.39, 9.39, 1.05], [4.28, 5.2, 4.03], [4.57, 0.85, 6.59], [7.59, 5.47, 4.91], [9.31, 4.2, 2.54], [8.29, 2.83, 4.67], [2.25, 6.19, 4.86], [5.32, 5.61, 9.46], [6.56, 1.66, 1.52], [2.94, 4.63, 9.21], [6.58, 5.42, 7.42], [3.72, 5.06, 1.47], [4.92, 0.19, 3.69], [0.19, 1.64, 3.77], [2.02, 3.08, 7.05], [0.82, 4.15, 0.33], [0.92, 1.2, 9.34], [6.82, 2.81, 7.52], [4.15, 2.47, 2.37], [5.69, 0.06, 9.45], [1.11, 8.18, 7.7], [3.49, 1.96, 9.85], [1.93, 1.49, 1.65], [6.86, 0.78, 5.78], [1.93, 0.38, 6.77], [4.13, 7.75, 8.77], [5.84, 3.11, 9.94], [5.61, 2.68, 4.52], [9.16, 6.82, 6.88], [9.74, 1.84, 6.84], [2.2, 10.19, 3.64], [2.44, 7.21, 2.53], [7.1, 7.42, 9.07], [4.02, 0.06, 1.08], [9.96, 7.04, 4.59], [2.1, 6.8, 10.1], [7.57, 8.43, 4.93], [0.16, 9.54, 5.47], [6.55, 4.06, 2.54], [10.17, 6.69, 1.59], [9.9, 5.95, 9.42], [9.45, 8.84, 9.16], [7.49, 8.99, 0.78], [6.0, 8.48, 7.22], [1.32, 5.42, 7.33], [9.68, 9.16, 2.83], [7.76, 5.19, 0.62], [8.65, 3.08, 9.99], [4.09, 6.03, 6.91], [4.86, 7.61, 0.82], [4.47, 3.38, 7.35], [8.6, 0.93, 8.88], [1.83, 4.07, 2.86], [9.53, 0.9, 1.42], [3.28, 8.57, 5.97], [3.01, 9.86, 8.98], [7.67, 7.0, 2.7]], "Zr": [[6.79, 6.99, 0.73], [5.58, 9.44, 5.52], [2.64, 3.43, 0.95], [8.83, 0.98, 5.01], [0.1, 10.18, 7.77], [3.19, 1.58, 7.8], [7.41, 9.37, 8.72]]}}, "density": {"method": "The volume that VASP's r²SCAN+rVV10 gave after the learned potential's quench.", "known_error": "It was 4% from the measured density (root mean square) in 45 oxide glasses and dense films.", "g_per_cm3": 3.84}, "thermal_conductivity": {"method": "Calculated by the harmonic theory of Allen and Feldman, in r²SCAN+rVV10 without spin, by our plane-wave PAW DFT code. That relaxed the cell's atoms again at its volume, to 0.003 eV/Å, and found its force constants by perturbation theory, at 500 eV and Γ. They were interpolated to 4×4×4 wavevectors, with the long-ranged forces of the Born charges. A mode's diffusivity sums its couplings to the others by the heat flux, and we gave that sum's delta function a Gaussian's standard deviation of 1.4 meV, which is four spacings of the lower half of the modes. The modes have Bose–Einstein statistics, and the structure is frozen at every temperature. Anharmonicity, the long free paths of sound waves, any electrons' heat and a film's interfaces are left out.", "known_error": "It usually reads low, and it failed its check on films. For about 55 bulk oxide glasses at room temperature, it gave a median 0.8 of the measured value, and 0.65 to 1.1 for eight in ten. About a quarter of those were measured as diffusivities, which we multiplied by our own heat capacities. For 19 oxide and nitride films the median was 0.8 too, but that range was 0.5 to 1.6, and it predicted the changes between one laboratory's films no better than assuming none. In–Zn and In–Ga–Zn oxides read 0.45 to 0.75, and no oxide of Hf or Zr could be checked. Other temperatures are nearly unchecked, and the cold values can be much lower still, as Si₃N₄'s was at 100 K.", "at_300_k_w_per_m_k": 1.4, "along_x_y_and_z_at_300_k_w_per_m_k": [1.53, 1.33, 1.33], "by_temperature_w_per_m_k": {"100 K": 0.53, "150 K": 0.841, "200 K": 1.08, "250 K": 1.26, "300 K": 1.4, "400 K": 1.57, "500 K": 1.66, "600 K": 1.72}}, "dielectric_response": {"method": "Perturbation theory in r²SCAN+rVV10 by our DFT code, on a shifted 2×2×2 mesh, with the ions' part from the harmonic modes at Γ. One soft mode can dominate that part in a cell.", "known_error": "These weren't themselves checked against measurements. In 356 oxide cells both constants were a median 2% above those of a method in VASP, whose static constant erred by about 25% against measured oxides. That one was 1.6 to 1.8 times too high for five of nine films with much La or Zr, and only 0.4 to 0.6 of the four highest measured constants, those of Nb₂O₅, SrTa₂O₆, LaLuO₃ and a bismuth borate.", "electronic_dielectric_constant": 3.29, "static_dielectric_constant": 16.1, "mean_born_charges_e": {"Al": 2.88, "O": -2.01, "Zr": 4.66}}, "run_times": ["r²SCAN+rVV10 relaxation, perturbation theory with a field and Allen–Feldman sums in our DFT code (101 atoms): 399 s on 16 vCPUs (AMD EPYC)."]}